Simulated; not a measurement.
{"formula": "RbCoAsF6", "space_group": "P1", "property": "effective masses", "method": {"name": "r²SCAN+U without spin–orbit coupling or phonons, as the bare bands' conductivity masses, averaged over each edge's carriers at 300 K", "program": "The DFT code and BoltzTraP2 26.3.1"}, "notes": ["A carrier's mass is the harmonic mean over directions.", "The distance to the next band is the least at one k-point, among the states within 0.1 eV of the edge.", "A density-of-states mass is that of one band with both spins which would hold as many carriers.", "The moments are held in their order, which a real crystal may have lost at 300 K. Another order, even of nearly the same energy, can halve or double a heavy mass.", "Values are capped at 50 mₑ. A heavier mass is only rough, and the interpolation's noise can make it far too light.", "These masses can depend strongly on the U, and with the same U two codes differed by a quarter in one of our tests. Real carriers in such a crystal may hop as small polarons, which are left out.", "Coordinates of k are in the reciprocal axes of the conventional cell.", "The remaining notes are on the crystal's structure and ground state.", "In our tests on five chlorides and bromides, the gap in r²SCAN with a U was up to 1.5 eV too narrow. We have tested no fluoride, whose gap may be several eV too narrow.", "r²SCAN+U can choose the wrong magnetic order, or give one to a crystal that really has none.", "With a U, an order of the d orbitals can distort a crystal far more than it really does."], "caution": "Some of these results are doubtful; see the notes after them.", "values": {"electron_mass_mₑ": "over 50", "electron_masses_by_direction_mₑ": {"at 7° from a": "over 50", "at 5° from the normal to the ab plane": "over 50", "at 5° from b": "over 50"}, "electron_density_of_states_mass_mₑ": 22, "effective_density_of_conduction_states_at_300_K_per_cm3": 2.6e+21, "conduction_bottom_at": "zone-boundary point k = (0.5, 0, 0)", "distance_to_the_next_conduction_band_of_its_spin_eV": 0.19, "distance_to_the_conduction_bottom_of_the_other_spin_eV": 0.79, "hole_mass_mₑ": 24, "hole_masses_by_direction_mₑ": {"at 2° from a": 10, "at 3° from the normal to the ab plane": "over 50", "normal to the ac plane": "over 50"}, "hole_density_of_states_mass_mₑ": 8.1, "effective_density_of_valence_states_at_300_K_per_cm3": 5.8e+20, "valence_top_at": "zone-boundary point k = (0.5, −0.5, 0.5)", "distance_to_the_next_valence_band_of_its_spin_eV": 0.12, "distance_to_the_valence_top_of_the_other_spin_eV": 0.73}, "structure": {"cell": {"a": 5.908, "b": 5.986, "c": 9.157, "alpha": 93.29, "beta": 83.11, "gamma": 97.08}, "sites": [["Rb", "1a", 0, 0, 0], ["Rb", "1a", 0.518, 0.9933, 0.4386], ["Co", "1a", 0.5247, 0.439, 0.1165], ["Co", "1a", 0.9888, 0.5776, 0.6549], ["As", "1a", 0.4399, 0.5325, 0.786], ["As", "1a", 0.9887, 0.5472, 0.3272], ["F", "1a", 0.1324, 0.3885, 0.8064], ["F", "1a", 0.1595, 0.7811, 0.2485], ["F", "1a", 0.1947, 0.3668, 0.1789], ["F", "1a", 0.2131, 0.5188, 0.4477], ["F", "1a", 0.2574, 0.7876, 0.7094], ["F", "1a", 0.375, 0.6774, 0.957], ["F", "1a", 0.5064, 0.3081, 0.9053], ["F", "1a", 0.6675, 0.206, 0.1829], ["F", "1a", 0.709, 0.6927, 0.194], ["F", "1a", 0.7685, 0.6839, 0.8188], ["F", "1a", 0.7916, 0.3319, 0.5779], ["F", "1a", 0.8951, 0.7579, 0.4845]], "relaxed_in": "r²SCAN+U (U = 2.3 eV on Co)", "starting_structure": "a calculated one from the Alexandria database"}, "ground_state": {"method": "r²SCAN+U", "program": "dft", "energy_above_hull_meV_per_atom": 114, "magnetic_order": "ferromagnetic", "kind_of_order_is_decided_in_this_method": false}, "notes_on_the_results": {"notes": ["The conduction band comes within 0.02 eV of its bottom at the zone-boundary point k = (0.5, −0.5, 0.5) too.", "Electrons, whose edge lies at the zone-boundary point k = (0.5, 0, 0): 2700 mₑ at 7° from a, 6700 at 5° from the normal to the ab plane and 9100 at 5° from b, with a harmonic mean of 4700. Their band comes within 0.02 eV of that edge at the zone-boundary point k = (0.5, −0.5, 0.5), where the gap counts as direct. Their density-of-states mass, that of one band with both spins which would hold as many carriers as all their valleys do, is 22.2 mₑ. At the edge's own wavevector, the next band of its spin lies 0.20 eV higher. Among the states within 0.1 eV of the edge, that vertical distance falls to about 0.19 eV. The other spin's edge lies about 0.79 eV higher.", "Holes, whose edge lies at the zone-boundary point k = (0.5, −0.5, 0.5): 10.2 mₑ at 2° from a, 53 at 3° from the normal to the ab plane and 160 normal to the ac plane, with a harmonic mean of 24.3. Their density-of-states mass, that of one band with both spins which would hold as many carriers as all their valleys do, is 8.13 mₑ. At the edge's own wavevector, the next band of its spin lies 0.16 eV lower. Among the states within 0.1 eV of the edge, that vertical distance falls to about 0.12 eV. The other spin's edge lies about 0.73 eV lower.", "The remaining notes are on the crystal's structure and ground state.", "The crystal's relaxation began in space group P1 with 9 atoms in the primitive cell, and didn't keep that symmetry.", "The magnetic order is undecided, since the lowest states are too close to rank with confidence."], "on_the_method": {"known_error": "We have no test on magnets or on bands as narrow as its electrons' and holes', whose masses depend strongly on the functional and the U, and whose real carriers often hop as small polarons."}}, "run_times": {"this_property": ["r²SCAN+U single point with band energies, 4 runs (18 atoms, 140 k-points, spin-polarised): from 63 s (bands at 40 k-points) to 2.8 min (bands at 320 k-points) on 16 vCPUs, summing to 6.6 min.", "BoltzTraP2, band interpolation and Boltzmann transport (18 atoms, 6 bands, 86 irreducible k-points): 3 s on 4 vCPUs (AMD EPYC).", "Together these used 1.8 vCPU-hours."]}}